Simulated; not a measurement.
{"formula": "BeGeN2", "space_group": "I-42d", "property": "point defect", "of": {"defect": "Ge vacancy"}, "method": {"name": "HSE06 supercell at one k-point, with the atoms held where r²SCAN left them after a search in PBEsol, and corrected for its size", "program": "VASP 6.6.1, with our DFT code for the band gap and the permittivities, and pydefect 0.10.1 for the correction", "known_error": "This sort of defect wasn't checked systematically, but donors' levels deeper than 0.1 eV were 0.3 eV from measured ones on average, and anion vacancies' 0.5 eV; it binds localised holes less deeply than our study in r²SCAN, by up to 2 eV in the widest gaps."}, "notes": ["Charges from +4 to −4 were calculated, in a supercell of 96 atoms whose images lie 9.8 Å apart. There, at one mean-value k-point, away from Γ, VASP relaxed 54 defect structures with PBEsol, and then, with r²SCAN, the best at each charge that the defect held. A relaxation stops, often at its first step in the second functional, once it is predicted to gain under 4 meV more in the first or 8 meV in the second, and that gain is counted. One that runs out of steps may have up to 50 meV left. The size correction (after Kumagai and Oba) uses a static permittivity of 8.9 to 9.5 by axis.", "The remaining notes are on the crystal's structure and ground state.", "The gap in r²SCAN is typically 20 to 30% too narrow, by our tests."], "caution": "Some of these results are doubtful; see the notes after them.", "values": {"host_band_gap_eV": 4.46, "stable_charges": null, "transition_levels": [{"charges": "0/-3", "above_valence_band_eV": null, "below_conduction_band_eV": null}, {"charges": "-3/-4", "above_valence_band_eV": 3.67, "below_conduction_band_eV": 0.79}]}, "structure": {"cell": {"a": 4.177, "c": 8.429}, "sites": [["Be", "4a", 0, 0, 0], ["Ge", "4b", 0, 0, 0.5], ["N", "8d", 0.2321, 0.25, 0.125]], "relaxed_in": "r²SCAN", "starting_structure": "a calculated one from the Alexandria database"}, "ground_state": {"method": "r²SCAN", "program": "our DFT code", "energy_above_hull_meV_per_atom": 0, "magnetic_order": "none"}, "notes_on_the_results": {"notes": ["VASP then ran HSE06 on four of the defect's structures and on the perfect cell, with the atoms held. Those are the states that were stable in r²SCAN or might become so, and the hybrid hasn't tested any other charge. The valence-band top is the perfect cell's highest level, moved by r²SCAN's step from its k-point to the true top, and the gap of 4.5 eV is HSE06's by our DFT code.", "As the Fermi level rises through the gap, the defect's charge seems to go from 0 to −3, then −4. (0/−3) isn't settled: at a charge of −1, a further hole may well be held like the one before it, but this method can't show by how much. The charge of 0 may not be stable at all, since the state at a charge of −2 may lie lower. (−3/−4) lies 3.67 eV above the valence-band top and 0.79 eV below the conduction-band bottom. No positive state was found to be stable in the gap.", "Counting from the valence-band top, the study from r²SCAN's energies, in the same gap, has (0/−3) unsettled at 2.58 eV; (−3/−4) at 3.84 eV. That study's energy at a charge of −3 isn't plain r²SCAN's, whose self-interaction tends to spread a carrier. The trapped hole's energy is taken from its orbital, as calculated in the same structure without that carrier. Not all of that study's levels are settled.", "At a charge of −4, its 4 nearest N (at first 1.86 Å away) move about 0.15 Å outwards. At a charge of −3, with one unpaired electron and 70% of the atoms' spin on one N, its 4 nearest N (at first 1.86 Å away) move about 0.15 Å outwards. At a charge of 0, one N atom nearby moves 2.0 Å, into the empty site, and then has 3 N at 1.51 to 1.57 Å.", "With self-interaction taken out, the study in r²SCAN traps a hole 3.84 eV from the valence-band top, at a charge of −3. Methods can differ by half an eV or more on such a carrier, even on one structure.", "At a charge of −2 or above, the vacancy's holes can bond the anions around it in many ways. So further starting structures brought those anions together, or moved one towards the empty site. The most promising new structures, if any, were also relaxed in r²SCAN, and count where it finds them clearly lower. A still lower one isn't ruled out. At a charge of +1, r²SCAN's own state would be stable. It is left out, since this method can't put a further hole's energy on the same footing as the trapped first one's, so the defect may well turn positive.", "These further numbers aren't settled. By HSE06's own states, at 0, −3 and −4, (0/−3) lies 1.75 eV below the conduction-band bottom.", "At a charge of 0 it has in effect become N on Ge's site beside a vacancy of N. No barrier to that change was calculated, so a plain vacancy may persist, with other levels. Only the nearest neighbours are listed, so longer bonds may be left out.", "The study in r²SCAN has these doubts, which the hybrid hasn't tested. With the Fermi level at the valence-band top, N on Ge's site and a distant vacancy of N together cost 2.2 eV less, so there this vacancy may turn into such a pair. With the Fermi level at the conduction-band bottom, Be on Ge's site and a distant vacancy of Be together cost 3.4 eV less, so there this vacancy may turn into such a pair.", "HSE06 often makes so wide a gap too narrow, by a few tenths of an eV or, in the widest, by over 2 eV, so levels may lie further from one edge or both than is given, and one just inside the true gap may be missed.", "Another form of this crystal is 3 meV per atom lower, so this one may be unstable to a distortion that this supercell can't hold."]}, "run_times": {"this_property": ["Our DFT code, r²SCAN single point (8 atoms, 128 k-points): 6 s on 4 vCPUs (AMD EPYC).", "Our DFT code, HSE06 single point with band energies (8 atoms, 75 k-points, bands at 1 k-point): 10 s on 16 vCPUs (AMD EPYC).", "Our DFT code, r²SCAN single point with band energies (8 atoms, 245 k-points, bands at 4 k-points): 4 s on 4 vCPUs (AMD EPYC).", "Our DFT code, r²SCAN DFPT Γ-point phonons, permittivity and Born charges with their ground state (8 atoms, 128 k-points, further k-points of its own for the field's response): 21 s on 4 vCPUs (AMD EPYC).", "pydefect, finite-size charge corrections, 57 runs: 2 to 5 s each on 4 vCPUs (AMD EPYC), summing to 2.4 min.", "Its runs, timed or not, include those on the perfect crystal, and the semilocal search for the defect's structures."]}}